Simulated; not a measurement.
{"formula": "InAs", "space_group": "P6_3mc", "property": "surface energy and band edges", "of": {"face": "(1 1 -2 0)", "termination": "InAs, with InAs at 2.14 Å beneath it as cut"}, "method": {"name": "r²SCAN+rVV10 on a slab, with HSE06 for the band edges that are marked so", "program": "dft", "known_error": "In our tests on ten faces, ionisation energies were on average 0.4 eV off in HSE06 and 0.8 in r²SCAN, and up to 1.1 and 1.7 too low (MgO), and seven faces' affinities 0.3 and 0.4 eV off on average, and up to 0.9 and 1.2; the surface energy is untested."}, "notes": ["The cut breaks 7.6 In–As (2.63 Å) bonds per nm², for the two new faces together.", "The slab is bare and stoichiometric. A learned potential (PET-OMat) chose its cut and starting positions, from which r²SCAN+rVV10 relaxed it, with its middle held. A reconstruction may have been missed."], "caution": "The crystal's structure or ground state is in some doubt; see the notes after the results.", "structure": {"cell": {"a": 4.291, "c": 7.054}, "sites": [["In", "2b", "1/3", "2/3", 0], ["As", "2b", "1/3", "2/3", 0.3742]], "relaxed_in": "r²SCAN+rVV10", "starting_structure": "a calculated one from the Open Quantum Materials Database", "slab": {"atoms": 40, "thickness_A": 21.5, "surface_cell": {"a": 7.05, "b": 7.43, "gamma": 90.0}}}, "values": {"surface_energy_J_per_m2": 0.62, "ionisation_energy_eV": 4.99, "electron_affinity_eV": 4.81, "ionisation_energy_hse06_eV": 5.11, "electron_affinity_hse06_eV": 4.64, "gap_at_face_eV": 0.18, "tensile_surface_stress_averaged_over_directions_N_per_m": 0.4, "outer_atoms_move_out_from_slab_middle_A": {"In": -0.49, "As": 0.24}}, "measured": ["Measured on InAs (F-43m): electron affinity 4.9 eV.", "Measured on InAs (cubic, F-43m): electron affinity 4.9 eV.", "Measured on InAs (F-43m): ionisation energy 5.42 eV.", "Measured on InAs (F-43m): ionisation energy 5.3 eV (photoemission threshold).", "Measured on InAs (F-43m): surface energy 0.43 J/m² (single crystal, (110) face, indentation)."], "ground_state": {"method": "r²SCAN+rVV10", "program": "dft", "energy_above_hull_meV_per_atom": 7, "magnetic_order": "none"}, "notes_on_the_results": {"notes": ["The remaining notes are on the crystal's structure and ground state.", "The crystal lies 7 meV per atom above another structure of this formula, a measured one (COD 1537448) in space group F-43m.", "In r²SCAN+rVV10, a gap as narrow as this crystal's is often half the real one, or less."]}, "run_times": {"this_property": ["The learned potential PET-OMat, screening and relaxations of candidate slabs, 3 runs (at most 128 atoms): from 36 s (1 face) to 2.3 min (12 faces) on 16 vCPUs, summing to 3.7 min.", "r²SCAN+rVV10 relaxation in a fixed cell, 6 runs (cell with vacuum): from 44 s (16 atoms, 24 k-points, 4 steps) to 12 min (48 atoms, 8 k-points, 5 steps) on 16 vCPUs, summing to 30 min.", "r²SCAN+rVV10 single point, 6 runs: from 9 s (4 atoms, 280 k-points) to 96 s (16 atoms, 28 k-points, cell with vacuum) on 4 vCPUs, summing to 4.2 min.", "r²SCAN+rVV10 single point, 6 runs (cell with vacuum): from 34 s (32 atoms, 6 k-points) to 3.3 min (48 atoms, 12 k-points) on 16 vCPUs, summing to 9.8 min.", "r²SCAN+rVV10 single point with band energies, 3 runs (cell with vacuum): from 68 s (24 atoms, 28 k-points, bands at 26 k-points) to 4.9 min (48 atoms, 12 k-points, bands at 14 k-points) on 16 vCPUs (AMD EPYC), summing to 8.3 min.", "r²SCAN+rVV10 single point with band energies (4 atoms, 196 k-points, bands at 1 k-point): 7 s on 4 vCPUs (Intel Xeon).", "HSE06 single point, 4 runs: from 15 s (4 atoms, 196 k-points) to 83 min (32 atoms, 6 k-points, cell with vacuum) on 16 vCPUs, summing to 95 min.", "HSE06 single point with band energies (4 atoms, 196 k-points, bands at 3 k-points): 19 s on 16 vCPUs (AMD EPYC).", "Together these used 40 vCPU-hours.", "These runs were for 3 cuts of its faces together."]}}